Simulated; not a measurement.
{"formula": "Ti5CN4", "space_group": "Immm", "property": "plasma frequency and Fermi velocity", "method": {"name": "r²SCAN", "program": "The DFT code and BoltzTraP2 26.3.1", "known_error": "In our tests on 28 metals, its plasma frequencies missed the measured ones by 13% in the median and were mostly too high, most of all in the magnets Fe and FeSn, at 1.7 and 2.6 times the measured."}, "notes": ["BoltzTraP2 interpolated the bands from 7623 irreducible k-points. The sums over the Fermi surface are at 300 K, without spin–orbit coupling. The plasma frequency is Drude's, unscreened. All electrons are taken to have one mean free path λ, which isn't calculated. Correlations that make electrons heavier are left out."], "values": {"plasma_frequency_eV": 6.63, "rms_fermi_velocity_1e5_m_per_s": 6.56, "resistivity_times_mean_free_path_1e-16_ohm_m2": 7.6, "lowest_plasma_frequency_eV": 6.37, "highest_plasma_frequency_eV": 7.09, "resistivity_times_mean_free_path_along_best_axis_1e-16_ohm_m2": 6.77, "resistivity_times_mean_free_path_along_worst_axis_1e-16_ohm_m2": 8.13}, "structure": {"cell": {"a": 3.005, "b": 4.25, "c": 15.032}, "sites": [["Ti", "2a", 0, 0, 0], ["Ti", "4i", 0, 0, 0.1999], ["Ti", "4i", 0, 0, 0.4009], ["C", "2d", 0.5, 0, 0.5], ["N", "4j", 0.5, 0, 0.1008], ["N", "4j", 0.5, 0, 0.2987]], "relaxed_in": "r²SCAN", "starting_structure": "a calculated one from the Alexandria database"}, "ground_state": {"method": "r²SCAN", "program": "dft", "energy_above_hull_meV_per_atom": 7, "magnetic_order": "none"}, "notes_on_the_results": {"notes": ["The plasma frequency is 7.09 eV along b, 6.41 along a and 6.37 along c, with a root mean square of 6.63. On their own k-mesh, these sums have 0.38 states per eV and atom at the Fermi level.", "The resistivity times λ is 6.77 × 10⁻¹⁶ Ω m² along b, 8.06 along c and 8.13 along a, with a harmonic mean of 7.60."]}, "run_times": {"this_property": ["r²SCAN single point with band energies (10 atoms, 480 k-points, bands at 128 k-points): 16 s on 4 vCPUs (AMD EPYC).", "r²SCAN single point with band energies, 13 runs (10 atoms, 480 k-points): from 8 s (bands at 320 k-points) to 20 s (bands at 1,524 k-points) on 16 vCPUs (AMD EPYC), summing to 3.0 min.", "BoltzTraP2, band interpolation and Boltzmann transport, 4 runs (10 atoms, 7 bands): from 9 s (128 irreducible k-points) to 40 s (2,645 irreducible k-points) on 4 vCPUs (AMD EPYC), summing to 72 s.", "BoltzTraP2, band interpolation and Boltzmann transport (10 atoms, 7 bands, 7,623 irreducible k-points): 4.3 min on 32 vCPUs (Intel Xeon).", "Together these used 3.2 vCPU-hours."]}}